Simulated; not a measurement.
{"formula": "Er2P3N7", "space_group": "P-42_1m", "property": "relaxed structure and formation energy", "method": {"name": "r²SCAN", "program": "our DFT code", "known_error": "On compounds of trivalent lanthanides with 4f in the core in our tests, it missed measured volumes by 1.5% and five formation enthalpies by 0.1 eV per atom on average. Its competing phases and elements may have used any of our builds. Put on one zero, their energies agreed within 0.13 meV per atom in nine of ten, but about one magnetic run in fifty ended in another state."}, "notes": ["A learned potential took the relaxation's first steps, and DFT finished it. No distortion of lower symmetry was looked for, except any that an order of spins or orbitals brings, so the crystal may be unstable against one.", "The hull is built from a list of measured and predicted phases of these elements, in the same method. Most of those were relaxed by a learned potential and then loosely by DFT, which in a few left the potential's cell as it was.", "A label such as P1 counts that element's sites, in the structure's order.", "Our list of phases has no other structure of this formula, so none was compared.", "Er is calculated as trivalent, with its 4f electrons held in the core, so their moment and levels are left out. Its PAW file is pslibrary's, regenerated with an added f projector that was set by agreement with VASP.", "Holding 4f in the core leaves false steps in formation energy from one lanthanide to the next. The energy above the hull mostly cancels these steps. A frozen 4f shell overstates the lanthanides' contraction. In our r²SCAN tests against measured cells, insulators' volumes were typically 2% too large with Pr or Nd and 1 to 2% too small with Dy to Tm, against 0.5% too large with Y, La or Lu.", "The gap in r²SCAN is usually too narrow, but the 4f levels that are left out, above all Pr's and Tb's, can really lie inside a wide gap, and make the real one narrower still."], "structure": {"cell": {"a": 7.332, "c": 4.96}, "sites": [["Er", "4e", 0.1605, 0.6605, 0.4886], ["P", "2a", 0, 0, 0], ["P", "4e", 0.3577, 0.8577, 0.0334], ["N", "2c", 0, 0.5, 0.8242], ["N", "4e", 0.3583, 0.8583, 0.7168], ["N", "8f", 0.0839, 0.1632, 0.8093]], "relaxed_in": "r²SCAN", "before_relaxation": {"source": "a guess, made by putting other elements into another crystal's structure, and relaxing or resizing it with learned potentials", "space_group": "P-42_1m", "cell": {"a": 7.345, "c": 4.966}, "sites": [["Er", "4e", 0.1605, 0.6605, 0.4884], ["P", "2a", 0, 0, 0], ["P", "4e", 0.3578, 0.8578, 0.0336], ["N", "2c", 0, 0.5, 0.8229], ["N", "4e", 0.3581, 0.8581, 0.7165], ["N", "8f", 0.084, 0.1634, 0.8096]]}}, "values": {"formation_energy_eV_per_atom": -1.345, "energy_above_hull_meV_per_atom": 0, "band_gap_eV": 3.81, "gap_is_direct": false, "least_direct_gap_eV": 4.46, "density_g_per_cm3": 6.54, "volume_Å3_per_atom": 11.11, "magnetic_order_without_4f_moments": "none", "dimensions_of_bonding": 3, "is_polar": false, "nearest_neighbours_Å": {"P–N": 1.57, "Er–N": 2.34}, "neighbours": {"Er": "8 N at 2.34 to 2.72 Å", "P1": "4 N at 1.64 Å", "P2": "4 N (1 at 1.57, 1 at 1.64 and 2 at 1.68 Å)", "N1": "2 P at 1.64 Å (129° apart) and 2 Er at 2.35 Å", "N2": "1 P at 1.57 Å and 3 Er (1 at 2.34 and 2 at 2.44 Å)", "N3": "2 P at 1.64 and 1.68 Å (116° apart) and 2 Er at 2.39 and 2.72 Å"}, "shortest_distances_of_other_pairs_Å": {"Er–P": 3.05, "Er–Er": 3.33}, "lowest_mixture_of_other_formulas": [{"formula": "ErPN2", "space_group": "P2_1/m", "share_of_atoms": 0.667, "formation_energy_eV_per_atom": -1.383, "structure_is_from": "Alexandria"}, {"formula": "P3N5", "space_group": "C2/c", "share_of_atoms": 0.222, "formation_energy_eV_per_atom": -0.421, "structure_is_from": "the Materials Project"}, {"formula": "N2", "space_group": "Pa-3", "share_of_atoms": 0.111, "formation_energy_eV_per_atom": -0.016, "structure_is_from": "the Materials Project"}], "energy_above_that_mixture_meV_per_atom": -327}, "notes_on_the_results": {"notes": ["Through its 8 N, Er shares a face with 1 Er, edges with 4 Er and 3 P, and corners with 7 P. Through its 4 N, P1 shares corners with 8 Er and 4 P (P–N–P 116°). Through its 4 N, P2 shares edges with 3 Er, and corners with 3 Er and 3 P (P–N–P 116 to 129°).", "The formation energy is relative to hcp Er (taken without spin, though weak 5d moments would lower that metal by about 20 meV per atom in r²SCAN with 4f frozen), black P (measured enthalpies usually start from red P or else from white P, which lies higher) and N₂ molecules.", "The relaxed crystal is itself among the listed phases, one built by analogy with a form of Ho₂P₃N₇.", "No moments survive from a start with parallel spins.", "The band gap is indirect, from A to Γ. The least direct gap lies at Γ."]}, "run_times": {"relaxation_and_ground_state": ["The learned potential PET-OMat, first guess at the structure, which DFT may not use (24 atoms): 8 s on 4 vCPUs (AMD EPYC).", "Our DFT code, r²SCAN single point, 2 runs (24 atoms): 30 s (48 k-points, spin-polarised) and 41 s (144 k-points) on 4 vCPUs (Intel Xeon).", "Our DFT code, r²SCAN relaxation (24 atoms, 48 k-points, 6 steps): 15 s on 16 vCPUs (Intel Xeon).", "Our DFT code, r²SCAN single point with band energies (24 atoms, 48 k-points, bands at 33 k-points): 10 s on 16 vCPUs (Intel Xeon).", "Our DFT code, r²SCAN single point with band energies (24 atoms, 48 k-points, bands at 6 k-points): 29 s on 4 vCPUs (Intel Xeon).", "Together these used 14 vCPU-minutes."]}}